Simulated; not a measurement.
{"formula": "BaV4O8", "space_group": "C2/m", "property": "magnetic ground state among collinear orders", "method": {"name": "r²SCAN+U (U = 1 eV on V)", "program": "dft", "known_error": "On oxides and halides with a U in our tests, it told rightly whether a magnet has a net moment or is an antiferromagnet in 158 of 184, missed measured ordered moments by 0.3 μB on average, and gave an order to 10 of 11 that really have none. Its competing phases and elements may have used one too. Put on one zero, their energies agreed within 0.13 meV per atom in nine of ten, but about one magnetic run in fifty ended in another state."}, "notes": ["The moments are spins alone, and a site's is that within a sphere whose radius is about 0.4 of its atom's shortest bond.", "A label such as V1 counts that element's sites, in the structure's order.", "In our tests on oxides, the gap in r²SCAN with a U missed measured ones by 0.5 eV on average, and was about as often too wide as too narrow."], "caution": "Some of these results are doubtful; see the notes after them.", "structure": {"cell": {"a": 10.037, "b": 5.948, "c": 8.062, "beta": 128.11}, "sites": [["Ba", "2a", 0, 0, 0], ["V", "4h", 0, 0.2584, 0.5], ["V", "4i", 0.256, 0, 0.529], ["O", "4i", 0.1678, 0, 0.6665], ["O", "4i", 0.3309, 0, 0.3461], ["O", "8j", 0.0907, 0.2452, 0.3377]], "relaxed_in": "r²SCAN+U (U = 1 eV on V)", "starting_structure": "a calculated one from the Alexandria database"}, "values": {"magnetic_order": "ferromagnetic", "kind_of_order_is_decided_in_this_method": false, "net_moment_μB_per_formula_unit": 6.0, "magnetisation_T": 0.37, "site_moments_μB": {"V1": 1.42, "V2": 0.87, "O1": -0.04}, "list_of_orders": [{"order": "parallel spins", "energy_meV_per_magnetic_atom": 0}, {"order": "spins opposed in none of the V1–V2 pairs at 2.89 Å, none at 2.96 Å and all of the V2–V2 pairs at 5.96 Å", "energy_meV_per_magnetic_atom": 0.0}, {"order": "spins opposed in half of the V1–V2 pairs at 2.89 Å, half at 2.96 Å and none of the V2–V2 pairs at 5.96 Å", "energy_meV_per_magnetic_atom": 4.7}, {"order": "spins opposed in all of the V1–V2 pairs at 2.89 Å, none at 2.96 Å and none of the V2–V2 pairs at 5.96 Å", "energy_meV_per_magnetic_atom": 19.9}]}, "ground_state": {"method": "r²SCAN+U", "program": "dft", "energy_above_hull_meV_per_atom": 93}, "notes_on_the_results": {"notes": ["By their coarse meshes of k-points, the list's energies can be several meV off.", "Another structure of this formula, one built by analogy in space group C2/m too but with its atoms arranged differently, lies 34 meV per atom below the crystal.", "The magnetic order is undecided, since the lowest states are too close to rank with confidence. One of them has opposed spins and no net moment, and the values are for another.", "This is the lowest state found from 30 collinear starts. The list's distances and energies, per V, are from rougher runs with fewer k-points, on one structure close to the final one. With the two compared states relaxed and with the full k-points, the best other state lies within 0.1 meV per V of it. In the rougher runs, an opposed order at 0.0 meV per V has a gap in r²SCAN+U that is 0.05 eV wider than parallel spins'. The list leaves out further states, from +12.6 up.", "The electrons with a U may settle in several states, and this is the lowest that a search found in this cell."]}}